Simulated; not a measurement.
{"material": "P6/mmm YB₂(10-11) on Im-3m Nb(110)", "family": "joints between two conductors", "design": {"substrate": "Nb", "film": "YB2", "fit": 1}, "method": "One abrupt interface between two stoichiometric slabs in vacuum, at 0 K, with the film strained to the substrate. Indices are on the axes of each space group's standard setting. Each crystal was relaxed beforehand in r²SCAN+rVV10 in VASP. The learned potential PET-MAD ranked its faces and endings, and with D3 chose the arrangement, and but for magnetic metals and some other magnets set the film's thinning and inner displacements and each slab's far face, which DFT holds as they are. r²SCAN+rVV10 in our DFT code (PAW, 480 eV, dipole correction) relaxed up to 6 Å on each side of the interface, and the same atoms of each slab alone, for up to three pairs of endings. The values are those of the pair with the highest work of separation less the cost of its two cuts, which is the potential's less what the bare slabs gain in DFT.", "check_against_measurements": {"summary": "The works were compared with published values for 30 pairs. The 6 pairs of solid elements, whose values rest on estimated surface energies, were 0.27 J/m² off (root mean square), but the 24 of a metal on a carbide, nitride or boride, mostly measured as liquid drops and then raised by 28% (the median by which the solid metals' calculated surface energies exceed their liquids' measured surface tensions), were 1.3 J/m² too high on average, and their differences hardly beat predicting none (1.15 against 1.26 J/m²). The work functions of 41 faces, nearly all of elements, were 0.31 eV off, and 0.11 eV too low on average. Works between other compounds, and the distance, are unchecked. About a fifth of the library was added after this comparison: most of its magnets, ordered alloys and semimetals, every crystal of over 24 atoms, and those with Pr, Nd or a noble gas.", "properties": {"work of separation": {"bar": "missed, with an error in a change of 1.18 J/m², against a bar of 0.45 and 1.44 for predicting no change", "least_change_taken_as_resolved": "1.45 J/m²"}, "contact potential": {"bar": "missed, with an error in a change of 0.41 eV, against a bar of 0.30 and 0.82 for predicting no change", "least_change_taken_as_resolved": "0.45 eV"}}}, "warnings": ["Nothing tests how far the two crystals would react in time, or whether this interface could be grown. Other faces, endings or oxygen contents can give very different values."], "substrate": {"formula": "Nb", "space_group": "Im-3m", "lattice_lengths_A": [3.294, 3.294, 3.294], "face": "(110)", "cells_in_the_ending": 1, "outer_planes_before_relaxing": "Nb, Nb at 2.3 Å", "bare_work_function_eV": 4.68}, "film": {"formula": "YB2", "space_group": "P6/mmm", "lattice_lengths_A": [3.296, 3.296, 3.86], "face": "(10-11)", "cells_in_the_ending": 1, "outer_planes_before_relaxing": "B, Y at 0.4 Å, B at 0.8 Å, B at 2.3 Å", "on_the_relaxed_bare_face": "each element's outermost atom lies at a depth of 0.0 Å for Y and 0.1 Å for B", "note": "The lattice lengths are the unstrained crystal's, and the bare levels the strained film's.", "bare_work_function_eV": 3.33}, "fit": "2 cells of YB₂(10-11) on 4 of Nb(110), with [1-210] along [001], in 30.7 Å² and 56 atoms; the film is strained by −0.1% and −3.0% in the plane and +0.6% along its normal", "values": {"work_of_separation_J_per_m2": 3.46, "shortest_distance_across_A": 2.42, "contact_potential_eV": -1.35}, "standard_errors": {}, "definitions": {"work_of_separation_J_per_m2": "The energy to part the interface into two relaxed slabs, with the film still strained.", "shortest_distance_across_A": "The shortest distance between an atom of the substrate and one of the film.", "contact_potential_eV": "The film's work function less the substrate's, on the bare faces that join."}, "search": ["the learned potential PET-MAD, with D3's dispersion, relaxed 32 placings, and has a work of separation of 3.84 J/m² for this one", "YB₂ ends, before relaxing and in one cell of its face, in B, Y at 0.4 Å, B at 0.8 Å, B at 2.3 Å"], "other_endings": [], "bonding": "shortest distance across 2.42 Å (B–Nb, the film's atom first); contacts within 1.17 times their covalent radii and 0.7 Å of both atoms' shortest: B–Nb 26.1 per nm² at 2.42–2.67 Å, Y–Nb 6.5 per nm² at 2.93 Å", "structure": {"cell_A": [[1.902, 2.69, 0.0], [-7.608, 5.379, 0.0], [0.0, 0.0, 38.4]], "symbols": "Nb Nb Nb Nb Nb Nb Nb Nb Nb Nb Nb Nb Nb Nb Nb Nb Nb Nb Nb Nb B Y B B Y B B Y B B Y B B Y B B Y B B Y B B Y B B Y B B Y B B Y B B Y B", "substrate_atoms": 20, "positions_from_the_learned_potential_A": [[-1.9, 5.38, 7.54], [-2.86, 4.03, 9.77], [-1.9, 5.38, 12.12], [-2.75, 4.17, 14.48], [-3.4, 3.06, 17.09], [-4.76, 5.38, 7.54], [-3.81, 6.72, 9.77], [-4.75, 5.38, 12.12], [-3.85, 6.66, 14.41], [-4.98, 5.13, 16.64], [-5.71, 8.07, 7.54], [0.95, 1.34, 9.77], [0.0, 0.0, 12.12], [-6.74, 6.58, 14.48], [-5.91, 7.58, 17.08], [-0.95, 2.69, 7.54], [-0.0, 4.03, 9.77], [-0.95, 2.69, 12.12], [-1.85, 1.41, 14.41], [-0.79, 2.99, 16.63], [-6.07, 5.31, 30.78], [0.83, 2.45, 30.86], [-4.66, 6.33, 30.28], [-0.85, 1.61, 28.78], [-6.35, 5.5, 28.33], [0.54, 2.65, 28.04], [-6.17, 7.4, 26.46], [-4.04, 5.89, 26.08], [-6.67, 5.73, 25.69], [-5.78, 5.1, 24.16], [1.11, 2.25, 23.77], [-4.37, 6.12, 23.39], [-0.63, 1.46, 21.87], [-6.09, 5.35, 21.46], [0.79, 2.51, 21.1], [-5.91, 7.29, 19.56], [-0.95, 1.66, 19.2], [-6.36, 5.7, 18.8], [-1.31, 3.96, 30.78], [-3.93, 3.8, 30.86], [-1.81, 2.3, 30.28], [-3.7, 5.65, 28.78], [-1.6, 4.16, 28.33], [-4.21, 3.99, 28.04], [-3.32, 3.36, 26.46], [-1.19, 1.85, 26.08], [-1.91, 4.38, 25.69], [-1.02, 3.75, 24.16], [-3.65, 3.59, 23.77], [-1.52, 2.09, 23.39], [-3.49, 5.49, 21.86], [-1.37, 3.97, 21.47], [-4.0, 3.81, 21.1], [-3.13, 3.15, 19.56], [-3.77, 5.73, 19.2], [-1.78, 4.11, 18.81]], "relaxed_positions_A": [[-1.9, 5.38, 7.54], [-2.86, 4.03, 9.77], [-1.9, 5.38, 12.12], [-2.76, 4.12, 14.41], [-3.38, 3.12, 17.06], [-4.76, 5.38, 7.54], [-3.81, 6.72, 9.77], [-4.75, 5.38, 12.12], [-3.87, 6.63, 14.36], [-5.03, 5.12, 16.59], [-5.71, 8.07, 7.54], [0.95, 1.34, 9.77], [0.0, 0.0, 12.12], [-6.71, 6.61, 14.41], [-5.97, 7.53, 17.06], [-0.95, 2.69, 7.54], [-0.0, 4.03, 9.77], [-0.95, 2.69, 12.12], [-1.83, 1.44, 14.36], [-0.8, 3.04, 16.59], [-6.08, 5.32, 30.78], [0.81, 2.46, 30.85], [-4.68, 6.34, 30.27], [-0.86, 1.62, 28.77], [-6.36, 5.51, 28.32], [0.53, 2.66, 28.04], [-6.18, 7.4, 26.45], [-4.05, 5.89, 26.07], [-6.68, 5.73, 25.69], [-5.79, 5.1, 24.15], [1.1, 2.25, 23.76], [-4.39, 6.13, 23.38], [-0.64, 1.47, 21.87], [-6.11, 5.36, 21.46], [0.77, 2.51, 21.09], [-5.94, 7.29, 19.56], [-0.98, 1.67, 19.18], [-6.41, 5.7, 18.8], [-1.32, 3.97, 30.78], [-3.94, 3.81, 30.85], [-1.82, 2.31, 30.27], [-3.71, 5.66, 28.77], [-1.61, 4.17, 28.32], [-4.23, 4.0, 28.04], [-3.33, 3.37, 26.45], [-1.2, 1.86, 26.07], [-1.92, 4.39, 25.69], [-1.03, 3.76, 24.15], [-3.66, 3.6, 23.76], [-1.53, 2.1, 23.38], [-3.49, 5.5, 21.87], [-1.38, 3.98, 21.46], [-4.01, 3.82, 21.09], [-3.15, 3.17, 19.56], [-3.8, 5.75, 19.18], [-1.81, 4.14, 18.8]], "largest_force_eV_per_A": 0.02}, "run_times": ["structure search with the learned potential PET-MAD and D3 (56 atoms): 112 s on 16 vCPUs (AMD EPYC).", "r²SCAN+rVV10 relaxation of a slab in our DFT code, 3 runs (20 to 56 atoms): 21 to 150 s each on 16 vCPUs (AMD EPYC, Intel Xeon).", "r²SCAN+rVV10 single point of a slab in our DFT code, 3 runs (20 to 56 atoms): 14 to 112 s each on 16 vCPUs (AMD EPYC, Intel Xeon)."]}